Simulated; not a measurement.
{"series": "the step X–H + H′₂ → X–H′ + HH′ (X is the site's own atom), at the dangling bonds in a stack of amorphous Al₂O₃ on monolayer WSe₂", "what_changes": "the site", "about": "These values are gathered from the members' own records, and the series may have further members that aren't given here. A pair of members is compared in the methods that have both. The methods disagree on it if two put it in opposite orders, each by more than any stated margin, and it's otherwise too close to tell if one is within that margin. Signs are counted likewise. A percentage is null where the mean size is within the margin. Agreement between methods doesn't show that they're right.", "quantities": [{"quantity": "the barrier from the start, in eV", "methods_and_checks": ["Plane-wave PAW DFT, with waves that fade out about a cutoff of 510 eV and end at 561, the one k-point (¼, ¼, ¼) and 0.01 eV of Gaussian smearing. A learned potential proposed each route, and r²SCAN and HSE06 each relaxed its ends and its elastic band, unless a member's note says otherwise. The other hybrids are single points on HSE06's path, and the other functionals on r²SCAN's. Each member has its own lowest route, so the partner atoms can differ, as well as what the series changes. A route has a start and an end. Each is this route's own local minimum, with the reactants or the products side by side, and their lowest form can lie well under it. In this stack r²SCAN has rVV10 and HSE06 has D3(BJ), and the others have no dispersion. Against 10 measured activation energies of H₂'s reaction with dangling bonds and of the H's loss, with zero-point terms, HSE06 was 0.35 eV off on average (16% of their size). That missed our marks, but beat predicting no change between like cases. The others' mean misses were: HISS 0.36 eV (17%), r²SCAN 0.39 eV (18%). At the Si and Ge of a channel, its barriers counted from H₂ in the gas were on average 0.33 eV too low (21%), and its energies to free an H atom 0.48 eV too high (18%). Some of the measured barriers count from H₂ dissolved in the oxide, which could move that first error by 0.1 eV (6%) either way. Those are all in Si, SiGe, SiC or SiO₂, and no other material's, passivant's or step's energy was checked."], "members": [{"member": "a dangling bond on O, backed by one Al and one H, at H218, 0.9 Å into the amorphous Al₂O₃ from interface 2, monolayer WSe₂ over amorphous Al₂O₃", "note": "In HSE06 and r²SCAN the program warned that an end may lie above its minimum, which would make the barrier from it too low. In HSE06 the path passes a well of at least 0.21 eV, so it is more than one step, and only one of its tops was climbed.", "HSE06": 1.67, "HISS": 1.79, "r²SCAN": 1.57, "RPBE": 1.56}, {"member": "a dangling bond on O, backed by one Al, at H219, 1.1 Å into the amorphous Al₂O₃ from interface 2, monolayer WSe₂ over amorphous Al₂O₃", "HSE06": 1.79, "HISS": 1.84, "r²SCAN": 1.89, "RPBE": 1.83}, {"member": "a dangling bond on O, backed by two Al, at H215, 1.3 Å into the amorphous Al₂O₃ from interface 1, monolayer WSe₂ under amorphous Al₂O₃", "HSE06": 0.82, "HISS": 0.97, "r²SCAN": 0.79, "RPBE": 0.82}], "agreement": {"margin": 0.05, "all methods": {"on_each_member's_sign": {"agree": 3, "disagree": 0}, "on_each_pair's_order": {"agree": 2, "disagree": 0, "too_close_to_tell": 1}}, "HISS against HSE06": {"on_each_member's_sign": {"agree": 3, "disagree": 0}, "on_each_pair's_order": {"agree": 2, "disagree": 0, "too_close_to_tell": 1}, "mean_difference": 0.107, "mean_absolute_difference_as_percent_of_the_mean_size": 7.5, "mean_absolute_difference_in_changes_between_members_as_percent_of_their_mean_size": 10.3}, "r²SCAN against HSE06": {"on_each_member's_sign": {"agree": 3, "disagree": 0}, "on_each_pair's_order": {"agree": 3, "disagree": 0}, "mean_difference": -0.01, "mean_absolute_difference_as_percent_of_the_mean_size": 5.4, "mean_absolute_difference_in_changes_between_members_as_percent_of_their_mean_size": 20.6}, "RPBE against HSE06": {"on_each_member's_sign": {"agree": 3, "disagree": 0}, "on_each_pair's_order": {"agree": 3, "disagree": 0}, "mean_difference": -0.0233, "mean_absolute_difference_as_percent_of_the_mean_size": 3.5, "mean_absolute_difference_in_changes_between_members_as_percent_of_their_mean_size": 15.5}}}, {"quantity": "the reverse barrier, in eV", "methods_and_checks": ["Plane-wave PAW DFT, with waves that fade out about a cutoff of 510 eV and end at 561, the one k-point (¼, ¼, ¼) and 0.01 eV of Gaussian smearing. A learned potential proposed each route, and r²SCAN and HSE06 each relaxed its ends and its elastic band, unless a member's note says otherwise. The other hybrids are single points on HSE06's path, and the other functionals on r²SCAN's. Each member has its own lowest route, so the partner atoms can differ, as well as what the series changes. A route has a start and an end. Each is this route's own local minimum, with the reactants or the products side by side, and their lowest form can lie well under it. In this stack r²SCAN has rVV10 and HSE06 has D3(BJ), and the others have no dispersion. Against 10 measured activation energies of H₂'s reaction with dangling bonds and of the H's loss, with zero-point terms, HSE06 was 0.35 eV off on average (16% of their size). That missed our marks, but beat predicting no change between like cases. The others' mean misses were: HISS 0.36 eV (17%), r²SCAN 0.39 eV (18%). At the Si and Ge of a channel, its barriers counted from H₂ in the gas were on average 0.33 eV too low (21%), and its energies to free an H atom 0.48 eV too high (18%). Some of the measured barriers count from H₂ dissolved in the oxide, which could move that first error by 0.1 eV (6%) either way. Those are all in Si, SiGe, SiC or SiO₂, and no other material's, passivant's or step's energy was checked."], "members": [{"member": "a dangling bond on O, backed by one Al and one H, at H218, 0.9 Å into the amorphous Al₂O₃ from interface 2, monolayer WSe₂ over amorphous Al₂O₃", "note": "In HSE06 and r²SCAN the program warned that an end may lie above its minimum, which would make the barrier from it too low. In HSE06 the path passes a well of at least 0.21 eV, so it is more than one step, and only one of its tops was climbed.", "HSE06": 1.67, "HISS": 1.79, "r²SCAN": 1.57, "RPBE": 1.55}, {"member": "a dangling bond on O, backed by one Al, at H219, 1.1 Å into the amorphous Al₂O₃ from interface 2, monolayer WSe₂ over amorphous Al₂O₃", "HSE06": 1.79, "HISS": 1.84, "r²SCAN": 1.89, "RPBE": 1.82}, {"member": "a dangling bond on O, backed by two Al, at H215, 1.3 Å into the amorphous Al₂O₃ from interface 1, monolayer WSe₂ under amorphous Al₂O₃", "HSE06": 0.82, "HISS": 0.97, "r²SCAN": 0.79, "RPBE": 0.82}], "agreement": {"margin": 0.05, "all methods": {"on_each_member's_sign": {"agree": 3, "disagree": 0}, "on_each_pair's_order": {"agree": 2, "disagree": 0, "too_close_to_tell": 1}}, "HISS against HSE06": {"on_each_member's_sign": {"agree": 3, "disagree": 0}, "on_each_pair's_order": {"agree": 2, "disagree": 0, "too_close_to_tell": 1}, "mean_difference": 0.107, "mean_absolute_difference_as_percent_of_the_mean_size": 7.5, "mean_absolute_difference_in_changes_between_members_as_percent_of_their_mean_size": 10.3}, "r²SCAN against HSE06": {"on_each_member's_sign": {"agree": 3, "disagree": 0}, "on_each_pair's_order": {"agree": 3, "disagree": 0}, "mean_difference": -0.01, "mean_absolute_difference_as_percent_of_the_mean_size": 5.4, "mean_absolute_difference_in_changes_between_members_as_percent_of_their_mean_size": 20.6}, "RPBE against HSE06": {"on_each_member's_sign": {"agree": 3, "disagree": 0}, "on_each_pair's_order": {"agree": 3, "disagree": 0}, "mean_difference": -0.03, "mean_absolute_difference_as_percent_of_the_mean_size": 3.5, "mean_absolute_difference_in_changes_between_members_as_percent_of_their_mean_size": 15.5}}}, {"quantity": "the reaction energy, in eV", "methods_and_checks": ["Plane-wave PAW DFT, with waves that fade out about a cutoff of 510 eV and end at 561, the one k-point (¼, ¼, ¼) and 0.01 eV of Gaussian smearing. A learned potential proposed each route, and r²SCAN and HSE06 each relaxed its ends and its elastic band, unless a member's note says otherwise. The other hybrids are single points on HSE06's path, and the other functionals on r²SCAN's. Each member has its own lowest route, so the partner atoms can differ, as well as what the series changes. A route has a start and an end. Each is this route's own local minimum, with the reactants or the products side by side, and their lowest form can lie well under it. In this stack r²SCAN has rVV10 and HSE06 has D3(BJ), and the others have no dispersion. Against 10 measured activation energies of H₂'s reaction with dangling bonds and of the H's loss, with zero-point terms, HSE06 was 0.35 eV off on average (16% of their size). That missed our marks, but beat predicting no change between like cases. The others' mean misses were: HISS 0.36 eV (17%), r²SCAN 0.39 eV (18%). At the Si and Ge of a channel, its barriers counted from H₂ in the gas were on average 0.33 eV too low (21%), and its energies to free an H atom 0.48 eV too high (18%). Some of the measured barriers count from H₂ dissolved in the oxide, which could move that first error by 0.1 eV (6%) either way. Those are all in Si, SiGe, SiC or SiO₂, and no other material's, passivant's or step's energy was checked."], "members": [{"member": "a dangling bond on O, backed by one Al and one H, at H218, 0.9 Å into the amorphous Al₂O₃ from interface 2, monolayer WSe₂ over amorphous Al₂O₃", "note": "In HSE06 and r²SCAN the program warned that an end may lie above its minimum, which would make the barrier from it too low. In HSE06 the path passes a well of at least 0.21 eV, so it is more than one step, and only one of its tops was climbed.", "HSE06": 0.0, "HISS": 0.0, "r²SCAN": 0.0, "RPBE": 0.0}, {"member": "a dangling bond on O, backed by one Al, at H219, 1.1 Å into the amorphous Al₂O₃ from interface 2, monolayer WSe₂ over amorphous Al₂O₃", "HSE06": 0.0, "HISS": 0.0, "r²SCAN": 0.0, "RPBE": 0.01}, {"member": "a dangling bond on O, backed by two Al, at H215, 1.3 Å into the amorphous Al₂O₃ from interface 1, monolayer WSe₂ under amorphous Al₂O₃", "HSE06": 0.0, "HISS": 0.0, "r²SCAN": 0.0, "RPBE": 0.0}], "agreement": {"margin": 0.05, "all methods": {"on_each_member's_sign": {"agree": 0, "disagree": 0, "too_close_to_tell": 3}, "on_each_pair's_order": {"agree": 0, "disagree": 0, "too_close_to_tell": 3}}, "HISS against HSE06": {"on_each_member's_sign": {"agree": 0, "disagree": 0, "too_close_to_tell": 3}, "on_each_pair's_order": {"agree": 0, "disagree": 0, "too_close_to_tell": 3}, "mean_difference": 0.0, "mean_absolute_difference_as_percent_of_the_mean_size": null, "mean_absolute_difference_in_changes_between_members_as_percent_of_their_mean_size": null}, "r²SCAN against HSE06": {"on_each_member's_sign": {"agree": 0, "disagree": 0, "too_close_to_tell": 3}, "on_each_pair's_order": {"agree": 0, "disagree": 0, "too_close_to_tell": 3}, "mean_difference": 0.0, "mean_absolute_difference_as_percent_of_the_mean_size": null, "mean_absolute_difference_in_changes_between_members_as_percent_of_their_mean_size": null}, "RPBE against HSE06": {"on_each_member's_sign": {"agree": 0, "disagree": 0, "too_close_to_tell": 3}, "on_each_pair's_order": {"agree": 0, "disagree": 0, "too_close_to_tell": 3}, "mean_difference": 0.00333, "mean_absolute_difference_as_percent_of_the_mean_size": null, "mean_absolute_difference_in_changes_between_members_as_percent_of_their_mean_size": null}}}, {"quantity": "the top's height over the separated reactants, with the site neutral, any molecule in the gas and any carrier at the band edge of monolayer WSe₂, in eV", "methods_and_checks": ["Plane-wave PAW DFT, with waves that fade out about a cutoff of 510 eV and end at 561, the one k-point (¼, ¼, ¼) and 0.01 eV of Gaussian smearing. A learned potential proposed each route, and r²SCAN and HSE06 each relaxed its ends and its elastic band, unless a member's note says otherwise. The other hybrids are single points on HSE06's path, and the other functionals on r²SCAN's. Each member has its own lowest route, so the partner atoms can differ, as well as what the series changes. A route has a start and an end. Each is this route's own local minimum, with the reactants or the products side by side, and their lowest form can lie well under it. In this stack r²SCAN has rVV10 and HSE06 has D3(BJ), and the others have no dispersion. Against 10 measured activation energies of H₂'s reaction with dangling bonds and of the H's loss, with zero-point terms, HSE06 was 0.35 eV off on average (16% of their size). That missed our marks, but beat predicting no change between like cases. The others' mean misses were: HISS 0.36 eV (17%), r²SCAN 0.39 eV (18%). At the Si and Ge of a channel, its barriers counted from H₂ in the gas were on average 0.33 eV too low (21%), and its energies to free an H atom 0.48 eV too high (18%). Some of the measured barriers count from H₂ dissolved in the oxide, which could move that first error by 0.1 eV (6%) either way. Those are all in Si, SiGe, SiC or SiO₂, and no other material's, passivant's or step's energy was checked."], "members": [{"member": "a dangling bond on O, backed by one Al and one H, at H218, 0.9 Å into the amorphous Al₂O₃ from interface 2, monolayer WSe₂ over amorphous Al₂O₃", "note": "In HSE06 and r²SCAN the program warned that an end may lie above its minimum, which would make the barrier from it too low. In HSE06 the path passes a well of at least 0.21 eV, so it is more than one step, and only one of its tops was climbed.", "HSE06": 1.97, "HISS": 2.27, "r²SCAN": 1.99, "RPBE": 2.63}, {"member": "a dangling bond on O, backed by one Al, at H219, 1.1 Å into the amorphous Al₂O₃ from interface 2, monolayer WSe₂ over amorphous Al₂O₃", "HSE06": 1.65, "HISS": 1.89, "r²SCAN": 1.84, "RPBE": 2.29}, {"member": "a dangling bond on O, backed by two Al, at H215, 1.3 Å into the amorphous Al₂O₃ from interface 1, monolayer WSe₂ under amorphous Al₂O₃", "HSE06": 1.15, "HISS": 1.45, "r²SCAN": 1.18, "RPBE": 1.6}], "agreement": {"margin": 0.05, "all methods": {"on_each_member's_sign": {"agree": 3, "disagree": 0}, "on_each_pair's_order": {"agree": 3, "disagree": 0}}, "HISS against HSE06": {"on_each_member's_sign": {"agree": 3, "disagree": 0}, "on_each_pair's_order": {"agree": 3, "disagree": 0}, "mean_difference": 0.28, "mean_absolute_difference_as_percent_of_the_mean_size": 17.6, "mean_absolute_difference_in_changes_between_members_as_percent_of_their_mean_size": 7.3}, "r²SCAN against HSE06": {"on_each_member's_sign": {"agree": 3, "disagree": 0}, "on_each_pair's_order": {"agree": 3, "disagree": 0}, "mean_difference": 0.08, "mean_absolute_difference_as_percent_of_the_mean_size": 5.0, "mean_absolute_difference_in_changes_between_members_as_percent_of_their_mean_size": 20.7}, "RPBE against HSE06": {"on_each_member's_sign": {"agree": 3, "disagree": 0}, "on_each_pair's_order": {"agree": 3, "disagree": 0}, "mean_difference": 0.583, "mean_absolute_difference_as_percent_of_the_mean_size": 36.7, "mean_absolute_difference_in_changes_between_members_as_percent_of_their_mean_size": 25.6}}}]}